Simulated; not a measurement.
{"formula": "GaZr2(PO4)3", "space_group": "R-3c", "property": "Seebeck coefficient against doping and temperature", "of": {"carriers": "electrons"}, "method": {"name": "Boltzmann equation at a constant relaxation time, on r²SCAN's bands with spin–orbit coupling", "program": "The DFT code and BoltzTraP2 26.3.1", "known_error": "In our only tests with gaps over 1 eV in r²SCAN, on three oxides and TiCoSb, whose gaps reach 2.2 eV, it fell short of all 14 measured coefficients, typically by a third."}, "notes": ["BoltzTraP2 interpolated the bands from 19 k-points that symmetry leaves distinct, and misses further points near the edges by about 5 meV.", "Each mass is that of one parabolic band with as many electrons and the same conductivity or Seebeck coefficient.", "The values without an axis are for grains of all orientations side by side.", "While one sign of carrier conducts, the coefficient depends on how the relaxation time changes with energy, and not on its length. The second set of values has scattering in proportion to the density of states, which in doped crystals missed measurements by more, nearly always falling short, and sometimes had the wrong sign.", "Doping only moves the Fermi level in the static crystal's bands, which is crude at 10²¹ per cm³. Phonon drag and polarons are left out, and whether the crystal can be so doped or so heated isn't calculated.", "The remaining notes are on the crystal's structure and ground state.", "The gap in r²SCAN is typically 20 to 30% too narrow, by our tests."], "caution": "Some of these results are doubtful; see the notes after them.", "values": {"net_doping_per_cm3": [1e+18, 1e+19, 1e+20, 1e+21], "seebeck_coefficient_microvolt_per_K": {"300 K": [-733, -534, -336, -136], "600 K": [-797, -598, -400, -203], "900 K": [-840, -642, -444, -247]}, "seebeck_coefficient_with_scattering_by_density_of_states_microvolt_per_K": {"300 K": [-700, -502, -304, -110], "600 K": [-778, -580, -382, -186], "900 K": [-833, -635, -437, -242]}, "seebeck_coefficient_by_axis_microvolt_per_K": {"a": {"300 K": [-735, -536, -338, -138], "600 K": [-789, -590, -392, -192], "900 K": [-824, -625, -427, -228]}, "c": {"300 K": [-730, -532, -333, -135], "600 K": [-808, -610, -412, -218], "900 K": [-860, -662, -464, -269]}}, "conductivity_over_relaxation_time_1e18_per_ohm_m_s": {"300 K": [0.0045, 0.044, 0.44, 3.5], "600 K": [0.0022, 0.022, 0.22, 1.9], "900 K": [0.0015, 0.015, 0.15, 1.4]}, "conductivity_over_relaxation_time_by_axis_1e18_per_ohm_m_s": {"a": {"300 K": [0.004, 0.04, 0.39, 3.2], "600 K": [0.0019, 0.019, 0.19, 1.7], "900 K": [0.0012, 0.012, 0.12, 1.1]}, "c": {"300 K": [0.0054, 0.054, 0.53, 4.2], "600 K": [0.0028, 0.028, 0.27, 2.4], "900 K": [0.002, 0.02, 0.2, 1.9]}}, "fermi_level_above_the_conduction_band_bottom_eV": {"300 K": [-0.18, -0.12, -0.06, 0.01], "600 K": [-0.41, -0.29, -0.17, -0.04], "900 K": [-0.65, -0.47, -0.29, -0.11]}, "conductivity_mass_in_electron_masses": {"300 K": [6.3, 6.3, 6.5, 8.0], "600 K": [13, 13, 13, 15], "900 K": [19, 19, 19, 20]}, "seebeck_mass_in_electron_masses": {"300 K": [6.4, 6.4, 6.3, 5.3], "600 K": [5.2, 5.2, 5.2, 4.9], "900 K": [4.9, 4.9, 4.9, 4.8]}, "highest_power_factor_over_relaxation_time_1e10_W_per_m_K2_s": {"300 K": 7.7, "600 K": 7.9, "900 K": 8.4}, "doping_at_that_power_factor_per_cm3": {"300 K": 5e+20, "600 K": 1e+21, "900 K": 1e+21}, "seebeck_coefficient_at_that_power_factor_microvolt_per_K": {"300 K": -193, "600 K": -203, "900 K": -247}, "gap_of_these_bands_eV": 4.83}, "structure": {"cell": {"a": 8.8, "c": 23.79}, "sites": [["Ga", "6b", 0, 0, 0], ["Zr", "12c", 0, 0, 0.1486], ["P", "18e", 0.2879, 0, 0.25], ["O", "36f", 0.0255, 0.1977, 0.906], ["O", "36f", 0.0357, 0.2077, 0.1981]], "relaxed_in": "r²SCAN", "starting_structure": "a calculated one from the Materials Project"}, "ground_state": {"method": "r²SCAN", "program": "dft", "energy_above_hull_meV_per_atom": 44, "magnetic_order": "none"}, "notes_on_the_results": {"notes": ["The electrons are so heavy that they may hop rather than move in bands, which the calculation assumes.", "The bands have a gap of 4.83 eV, against a gap of 4.83 eV without spin–orbit coupling.", "Within 0.3 eV of their bottom, the conduction bands have minima at the zone-boundary point k = (0, 0.5, 1) (3 valleys), at a point near k = (0.15, 0.15, 0) (one valley, 0.06 eV higher), at a point near k = (0, 0.18, 0.47) (2 valleys, 0.08 eV higher), at Γ (one valley, 0.14 eV higher) and further off at other points. Here k is in the reciprocal axes of the conventional cell. Valleys with a barrier of under 15 meV between them count as one.", "The highest power factor is sought among the dopings of 10¹⁷ to 10²¹ per cm³ that give the coefficient the carriers' own sign, and leave the Fermi level within 0.5 eV of the gap. At 600 and 900 K it is still rising at one of those limits."]}, "run_times": {"this_property": ["r²SCAN+SOC single point with band energies, 2 runs (36 atoms, 25 k-points): 24 s (bands at 16 k-points) and 51 s (bands at 35 k-points) on 16 vCPUs (AMD EPYC).", "BoltzTraP2, band interpolation and Boltzmann transport (36 atoms, 31 bands, 19 irreducible k-points): 6 s on 4 vCPUs (AMD EPYC).", "BoltzTraP2, band interpolation and search for valleys (36 atoms, 31 bands, 19 irreducible k-points): 2 s on 4 vCPUs (AMD EPYC).", "Together these used 21 vCPU-minutes."]}}